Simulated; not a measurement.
{"formula": "RuTa2(P2O7)3", "space_group": "P2_1/c", "property": "electric field gradients and quadrupole couplings", "method": {"name": "r²SCAN", "program": "dft", "known_error": "In our tests on 74 crystals, 83 quadrupole couplings of various elements lay typically 10% from the measured ones, and within 25% four times in five, though small ones can be far off."}, "notes": ["The gradients are for atoms at rest. Vzz is the tensor's principal value of largest size. A coupling is the size of eQVzz/h, for the isotope's tabulated quadrupole moment Q (Stone, IAEA, INDC(NDS)-0833, 2021). A site's number counts its element's sites in the structure's order.", "Spin–orbit coupling is left out, which can move the gradients at and beside Ta. In our tests it moved some heavy elements' by next to nothing, and Bi's in Bi₂Se₃ by over half.", "The remaining notes are on the crystal's structure and ground state.", "With spin–orbit coupling a gap in r²SCAN is usually too narrow, so it needn't be nearer the real one than the gap without."], "caution": "Some of these results are doubtful; see the notes after them.", "structure": {"cell": {"a": 6.553, "b": 7.927, "c": 16.564, "beta": 112.35}, "sites": [["Ru", "2a", 0, 0, 0], ["Ta", "4e", 0.2933, 0.0242, 0.3332], ["P", "4e", 0.1832, 0.6048, 0.3405], ["P", "4e", 0.2067, 0.1158, 0.5191], ["P", "4e", 0.4493, 0.6073, 0.6656], ["O", "2c", 0, 0, 0.5], ["O", "4e", 0.007, 0.5747, 0.2479], ["O", "4e", 0.1505, 0.5013, 0.4085], ["O", "4e", 0.1767, 0.2187, 0.0541], ["O", "4e", 0.2032, 0.7036, 0.8565], ["O", "4e", 0.2343, 0.1186, 0.4309], ["O", "4e", 0.2746, 0.6387, 0.5789], ["O", "4e", 0.3643, 0.5755, 0.7387], ["O", "4e", 0.3841, 0.2465, 0.3059], ["O", "4e", 0.4014, 0.0192, 0.5853], ["O", "4e", 0.409, 0.5581, 0.3308]], "relaxed_in": "r²SCAN", "starting_structure": "a guess, made by putting other elements into another crystal's structure, and relaxing or resizing it with learned potentials"}, "values": {"sites": {"Ru": {"Vzz_1e21_V_per_m2": 3.5, "asymmetry": 0.49, "isotope": "101Ru", "quadrupole_coupling_size_MHz": 38.9, "highest_NQR_line_MHz": 11.2}, "Ta": {"Vzz_1e21_V_per_m2": -4.92, "asymmetry": 0.88, "isotope": "181Ta", "quadrupole_coupling_size_MHz": 377, "highest_NQR_line_MHz": 74.0}, "P1": {"Vzz_1e21_V_per_m2": -4.82, "asymmetry": 0.8}, "P2": {"Vzz_1e21_V_per_m2": -5.48, "asymmetry": 0.67}, "P3": {"Vzz_1e21_V_per_m2": -5.04, "asymmetry": 0.73}, "O1": {"Vzz_1e21_V_per_m2": 16.0, "asymmetry": 0.05, "Vzz_axis": "towards a neighbouring P", "isotope": "17O", "quadrupole_coupling_size_MHz": 9.91, "highest_NQR_line_MHz": 2.97}, "O2": {"Vzz_1e21_V_per_m2": 9.83, "asymmetry": 0.07, "Vzz_axis": "towards a neighbouring P", "isotope": "17O", "quadrupole_coupling_size_MHz": 6.08, "highest_NQR_line_MHz": 1.82}, "O3": {"Vzz_1e21_V_per_m2": 9.7, "asymmetry": 0.24, "Vzz_axis": "towards a neighbouring P", "isotope": "17O", "quadrupole_coupling_size_MHz": 6.01, "highest_NQR_line_MHz": 1.78}, "O4": {"Vzz_1e21_V_per_m2": 9.44, "asymmetry": 0.23, "Vzz_axis": "towards a neighbouring P", "isotope": "17O", "quadrupole_coupling_size_MHz": 5.85, "highest_NQR_line_MHz": 1.74}, "O5": {"Vzz_1e21_V_per_m2": 10.1, "asymmetry": 0.04, "Vzz_axis": "towards a neighbouring P", "isotope": "17O", "quadrupole_coupling_size_MHz": 6.28, "highest_NQR_line_MHz": 1.88}, "O6": {"Vzz_1e21_V_per_m2": 9.96, "asymmetry": 0.06, "Vzz_axis": "towards a neighbouring P", "isotope": "17O", "quadrupole_coupling_size_MHz": 6.17, "highest_NQR_line_MHz": 1.85}, "O7": {"Vzz_1e21_V_per_m2": 9.19, "asymmetry": 0.23, "Vzz_axis": "towards a neighbouring P", "isotope": "17O", "quadrupole_coupling_size_MHz": 5.69, "highest_NQR_line_MHz": 1.69}, "O8": {"Vzz_1e21_V_per_m2": 10.2, "asymmetry": 0.04, "Vzz_axis": "towards a neighbouring P", "isotope": "17O", "quadrupole_coupling_size_MHz": 6.3, "highest_NQR_line_MHz": 1.89}, "O9": {"Vzz_1e21_V_per_m2": 9.83, "asymmetry": 0.05, "Vzz_axis": "towards a neighbouring P", "isotope": "17O", "quadrupole_coupling_size_MHz": 6.09, "highest_NQR_line_MHz": 1.83}, "O10": {"Vzz_1e21_V_per_m2": 10.3, "asymmetry": 0.15, "Vzz_axis": "towards a neighbouring P", "isotope": "17O", "quadrupole_coupling_size_MHz": 6.39, "highest_NQR_line_MHz": 1.91}, "O11": {"Vzz_1e21_V_per_m2": 14.3, "asymmetry": 0.33, "Vzz_axis": "at 21° to its shortest bond (to P)", "isotope": "17O", "quadrupole_coupling_size_MHz": 8.85, "highest_NQR_line_MHz": 2.6}}}, "ground_state": {"method": "r²SCAN", "program": "dft", "energy_above_hull_meV_per_atom": 2, "magnetic_order": "none"}, "notes_on_the_results": {"notes": ["By Löwdin's projections, O1's p orbital along the axis of Vzz holds 1.49 electrons, and the two across it 1.84 each on average; O10's p orbital along the axis of Vzz holds 1.54 electrons, and the two across it 1.77 each on average; O11's p orbital along the axis of Vzz holds 1.48 electrons, and the two across it 1.81 each on average. These counts move charge from anions to cations, so they compare only between sites with like neighbours, and to about 0.03 electron. In our tests such counts followed large changes of a gradient, but not always those of about 10%.", "Where the asymmetry is near 1, Vzz's sign and axis say little.", "The remaining notes are on the crystal's structure and ground state.", "The ground state's band edges weren't searched for again with spin–orbit coupling, so its gap with that may be too wide.", "In r²SCAN, a gap as narrow as this crystal's is often half the real one, or less."]}, "run_times": {"this_property": ["r²SCAN single point with electric field gradients (60 atoms, 48 k-points): 23 s on 16 vCPUs (AMD EPYC).", "r²SCAN single point (60 atoms, 48 k-points): 50 s on 16 vCPUs (AMD EPYC).", "Together these used 19 vCPU-minutes."]}}